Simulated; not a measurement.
{"formula": "KZnP3O9", "space_group": "R3", "property": "orbital make-up of the electronic states", "method": {"name": "r²SCAN, with Löwdin's projections of the states", "program": "our DFT code", "known_error": "In our tests on 61 crystals, our DFT code and VASP agreed within 0.05 eV on a centre and 1 point on a share nine times in ten, but another choice of orbitals often changes a share by 10 to 60% of itself, and typically moves a centre by 0.1 eV, or by 0.3 for an early metal's d and 0.7 for a metal's p."}, "notes": ["Our DFT code projects the states on free atoms' orbitals, made orthogonal by Löwdin's method, and our own script averages over energy, so counts and shares are approximate.", "A shell's centre is the mean energy of the middle 80% of its filled states, over all its element's atoms, and its marks are the means around their 10% and 90% points. Its count includes its share of the bonds, so a formally empty shell has one too.", "What a shell has below the lowest energy that is counted, as in the 2s bands of N, O and F, is left out, so its count can be short.", "In our tests against measurement (in arXiv:1505.05245 and arXiv:2007.11150), r²SCAN put the d states of Zn and Cd 1.6 to 3.2 eV too high.", "Energies are from the valence-band top, and states are counted down to −12 eV, or −17 for K 3p and Zn 3d. A shell may have gaps between its marks, so its centre is a mean and needn't be a level. Weight in a distant band can pull a mark far out, and the centre too.", "The shares of the highest filled and the lowest empty state are means over any states that are degenerate with them. Those within 0.3 eV can differ, since a flatter band nearby can outweigh that state.", "The remaining notes are on the crystal's structure and ground state.", "The gap in r²SCAN is typically 20 to 30% too narrow, by our tests."], "caution": "Some of these results are doubtful; see the notes after them.", "structure": {"cell": {"a": 10.177, "c": 6.972}, "sites": [["K", "3a", 0, 0, 0], ["Zn", "3a", 0, 0, 0.492], ["P", "9b", 0.1047, 0.3435, 0.36], ["O", "9b", 0.0534, 0.3512, 0.5749], ["O", "9b", 0.0772, 0.1888, 0.3153], ["O", "9b", 0.189, 0.1144, 0.6696]], "relaxed_in": "r²SCAN", "starting_structure": "a calculated one from the Open Quantum Materials Database"}, "values": {"filled_shells": {"K 3p": {"electrons_per_atom": 6.0, "centre_eV": -10.57, "lower_mark_eV": -10.6, "upper_mark_eV": -10.5}, "Zn 3d": {"electrons_per_atom": 10.0, "centre_eV": -2.98, "lower_mark_eV": -4.7, "upper_mark_eV": -0.9}, "P 3p": {"electrons_per_atom": 1.1, "centre_eV": -5.48, "lower_mark_eV": -9.8, "upper_mark_eV": -1.5}, "O 2p": {"electrons_per_atom": 5.1, "centre_eV": -2.83, "lower_mark_eV": -7.1, "upper_mark_eV": -0.4}}, "shares_within_0.3_eV_of_the_valence_band_top_percent": {"O 2p": 80, "Zn 3d": 17, "P 3p": 1, "the rest": 3}, "shares_within_0.3_eV_of_the_conduction_band_bottom_percent": {"O 2p": 4, "P 3p": 1, "the rest": 95}, "shares_of_the_highest_filled_state_percent": {"O 2p": 79, "Zn 3d": 18, "P 3p": 1, "the rest": 2}, "shares_of_the_lowest_empty_state_percent": {"O 2p": 3, "the rest": 97}}, "ground_state": {"method": "r²SCAN", "program": "our DFT code", "energy_above_hull_meV_per_atom": 0, "magnetic_order": "none"}, "notes_on_the_results": {"notes": ["The highest energy at which K 3p holds most of the states is −10.46 eV, with no empty range between that and the next filled states.", "The rest of the states lies in shells that aren't named, such as most elements' outer s, or in no orbital, as between the atoms. At the conduction-band bottom it is so large that the named shells are a poor description. Most metals' empty p shells aren't projected on, so their neighbours' counts and shares take in part of that weight.", "The remaining notes are on the crystal's structure and ground state.", "Learned potentials relaxed some other structures of this formula and put them higher, and DFT didn't calculate them, so one may still be lower."]}, "run_times": {"this_property": ["Our DFT code, r²SCAN single point with density of states (14 atoms, 5×5×5 k-mesh, 10×10×10 k-mesh for the density of states): 14 s on 16 vCPUs (AMD EPYC)."]}}